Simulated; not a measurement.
{"formula": "CrVO4", "space_group": "Cmcm", "property": "magnetic ground state among collinear orders", "method": {"name": "r²SCAN+U (U = 1 eV on Cr and 1 eV on V)", "program": "dft", "known_error": "On oxides and halides with a U in our tests, it told rightly whether a magnet has a net moment or is an antiferromagnet in 158 of 184, missed measured ordered moments by 0.3 μB on average, and gave an order to 10 of 11 that really have none."}, "notes": ["The moments are spins alone, and a site's is that within a sphere whose radius is about 0.4 of its atom's shortest bond.", "In our tests on oxides, the gap in r²SCAN with a U missed measured ones by 0.5 eV on average, and was about as often too wide as too narrow."], "caution": "Some of these results are doubtful; see the notes after them.", "values": {"magnetic_order": "antiferromagnetic", "kind_of_order_is_decided_in_this_method": true, "net_moment_μB_per_formula_unit": 0.0, "site_moments_μB": {"Cr": [2.38, -2.38]}, "list_of_orders": [{"order": "the ground state's order (spins opposed in all of the Cr–Cr pairs at 3.02 Å and none at 4.97 Å)", "energy_meV_per_magnetic_atom": -6.4}, {"order": "spins opposed in all of the Cr–Cr pairs at 3.02 Å and half at 4.97 Å", "energy_meV_per_magnetic_atom": -4.3}, {"order": "spins opposed in half of the Cr–Cr pairs at 3.02 Å and none at 4.97 Å", "energy_meV_per_magnetic_atom": -3.5}, {"order": "spins opposed in half of the Cr–Cr pairs at 3.02 Å and half at 4.97 Å", "energy_meV_per_magnetic_atom": -3.3}, {"order": "parallel spins", "energy_meV_per_magnetic_atom": 0}]}, "structure": {"cell": {"a": 5.57, "b": 8.248, "c": 6.014}, "sites": [["Cr", "4a", 0, 0, 0], ["V", "4c", 0, 0.3561, 0.25], ["O", "8f", 0, 0.2362, 0.0296], ["O", "8g", 0.2349, 0.9787, 0.25]], "relaxed_in": "r²SCAN+U (U = 1 eV on Cr and 1 eV on V)", "starting_structure": "a measured one from the Crystallography Open Database"}, "measured": ["The measured magnetic order of its Cr atoms is antiferromagnetic (Frazer and Brown, Physical Review, 1962).", "A real order can be non-collinear, or repeat over a longer distance than any of the few arrangements that are calculated."], "ground_state": {"method": "r²SCAN+U", "program": "dft", "energy_above_hull_meV_per_atom": 0}, "notes_on_the_results": {"notes": ["By their coarse meshes of k-points, the list's energies can be several meV off.", "Spins are opposed in all of the Cr–Cr pairs at 3.01 Å. The spins form alternating (001) layers, 3.0 Å apart.", "This is the lowest state found from ten collinear starts. The list's distances and energies, per Cr, are from rougher runs with fewer k-points, on the structure relaxed from parallel spins. With the two compared states relaxed and with the full k-points, this state lies 7.6 meV per Cr below parallel spins. The list leaves out further states, from −2.2 up."]}}